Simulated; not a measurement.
{"formula": "MnFe2GeH", "space_group": "P4/mmm", "property": "magnetic ground state among collinear orders", "method": {"name": "r²SCAN", "program": "dft", "known_error": "On metals of V to Ni other than oxides and halides in our tests, it told rightly whether a magnet has a net moment or is an antiferromagnet in 82 of 96, made strong magnets' net moments 14% too large on average, and gave moments to 13 of 22 that have no magnetic order. Its competing phases and elements may have used any of our builds. Put on one zero, their energies agreed within 0.13 meV per atom in nine of ten, but about one magnetic run in fifty ended in another state."}, "notes": ["The moments are spins alone, and a site's is that within a sphere whose radius is about 0.4 of its atom's shortest bond.", "The polarisation is averaged over about 0.1 eV.", "Moments that are too large can reverse the polarisation's sign, as they do in iron.", "In our tests r²SCAN made most magnetic metals' net moments too large, a few by over half. A weak moment can be several times too large, and even a large one may not be real."], "caution": "Some of these results are doubtful; see the notes after them.", "values": {"magnetic_order": "ferromagnetic", "kind_of_order_is_decided_in_this_method": true, "net_moment_μB_per_formula_unit": 7.86, "magnetisation_T": 1.76, "site_moments_μB": {"Mn": 2.67, "Fe": 2.33, "Ge": -0.15}, "spin_polarisation_at_fermi_level_percent": 17, "list_of_orders": [{"order": "parallel spins", "energy_meV_per_magnetic_atom": 0}, {"order": "spins opposed in 1/4 of the Fe–Fe pairs at 2.62 Å, 1/4 of the Fe–Mn pairs at 2.65 Å and half of the Mn–Mn pairs at 3.80 Å", "energy_meV_per_magnetic_atom": 90}, {"order": "spins opposed in none of the Fe–Fe pairs at 2.62 Å, half of the Fe–Mn pairs at 2.65 Å and all of the Mn–Mn pairs at 3.80 Å", "energy_meV_per_magnetic_atom": 98}, {"order": "Fe opposed to Mn (spins opposed in none of the Fe–Fe pairs at 2.62 Å, all of the Fe–Mn pairs at 2.65 Å and none of the Mn–Mn pairs at 3.80 Å)", "energy_meV_per_magnetic_atom": 155}, {"order": "spins opposed in all of the Fe–Fe pairs at 2.62 Å, half of the Fe–Mn pairs at 2.65 Å and none of the Mn–Mn pairs at 3.80 Å", "energy_meV_per_magnetic_atom": 183}]}, "structure": {"cell": {"a": 3.699, "c": 3.795}, "sites": [["Mn", "1a", 0, 0, 0], ["Fe", "2e", 0, 0.5, 0.5], ["Ge", "1c", 0.5, 0.5, 0], ["H", "1b", 0, 0, 0.5]], "relaxed_in": "r²SCAN", "starting_structure": "a calculated one, made by putting other elements into a structure from the Materials Project or the Crystallography Open Database and relaxing it with the learned potential PET-OMat"}, "ground_state": {"method": "r²SCAN", "program": "dft", "energy_above_hull_meV_per_atom": 49}, "notes_on_the_results": {"notes": ["By their coarse meshes of k-points, the list's energies can be several meV off.", "This is the lowest state found from 16 collinear starts. The list's distances and energies, per Mn or Fe atom, are from rougher runs with fewer k-points, on the structure relaxed from parallel spins. With the two compared states relaxed and with the full k-points, the best other state (spins opposed in half of the Fe–Fe pairs at 2.62 Å, half of Fe–Mn at 2.65 Å and all of Mn–Mn at 3.80 Å) lies 75 meV per Mn or Fe atom higher. The list leaves out further states, from +99 up."]}}